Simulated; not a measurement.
{"formula": "Sc3ZnGa", "space_group": "Cmcm", "property": "plasma frequency and Fermi velocity", "method": {"name": "r²SCAN", "program": "The DFT code and BoltzTraP2 26.3.1", "known_error": "In our tests on 28 metals, its plasma frequencies missed the measured ones by 13% in the median and were mostly too high, most of all in the magnets Fe and FeSn, at 1.7 and 2.6 times the measured."}, "notes": ["BoltzTraP2 interpolated the bands from 456 irreducible k-points. The sums over the Fermi surface are at 300 K, without spin–orbit coupling. The plasma frequency is Drude's, unscreened. All electrons are taken to have one mean free path λ, which isn't calculated. Correlations that make electrons heavier are left out.", "These are the figures of the magnetic order that is given, and can change much with that order.", "The remaining notes are on the crystal's structure and ground state.", "r²SCAN can give a metal moments that are too large, or that the real one lacks, and can choose the wrong order."], "values": {"plasma_frequency_eV": 2.98, "rms_fermi_velocity_1e5_m_per_s": 3.39, "resistivity_times_mean_free_path_1e-16_ohm_m2": 21.2, "lowest_plasma_frequency_eV": 1.64, "highest_plasma_frequency_eV": 3.5, "resistivity_times_mean_free_path_along_best_axis_1e-16_ohm_m2": 15.9, "resistivity_times_mean_free_path_along_worst_axis_1e-16_ohm_m2": 53.1, "spin_polarisation_of_current_percent": -6}, "structure": {"cell": {"a": 4.757, "b": 17.533, "c": 4.757}, "sites": [["Sc", "4c", 0, 0.0622, 0.25], ["Sc", "4c", 0, 0.2504, 0.25], ["Sc", "4c", 0, 0.4386, 0.25], ["Zn", "4c", 0, 0.8474, 0.25], ["Ga", "4c", 0, 0.6547, 0.25]], "relaxed_in": "r²SCAN", "starting_structure": "a calculated one from the Alexandria database"}, "ground_state": {"method": "r²SCAN", "program": "dft", "energy_above_hull_meV_per_atom": 48, "magnetic_order": "ferromagnetic"}, "notes_on_the_results": {"notes": ["The plasma frequency is 3.50 eV along c, 3.41 along a and 1.64 along b, with a root mean square of 2.98.", "The resistivity times λ is 15.9 × 10⁻¹⁶ Ω m² along c, 16.6 along a and 53.1 along b, with a harmonic mean of 21.2.", "The mean plasma frequency is 2.04 eV for the majority spin and 2.17 eV for the minority spin, which add in squares. In these sums the two spins have 0.32 and 0.27 states per eV and atom, with root-mean-square velocities of 3.14 and 3.66 × 10⁵ m/s. With one relaxation time, the current's spin polarisation is 6%, in favour of the minority spin."]}, "run_times": {"this_property": ["r²SCAN single point with band energies, 5 runs (10 atoms, 560 k-points, spin-polarised): from 37 s (bands at 79 k-points) to 56 s (bands at 320 k-points) on 16 vCPUs (AMD EPYC), summing to 4.0 min.", "BoltzTraP2, band interpolation and Boltzmann transport, 3 runs (10 atoms): from 4 s (11 bands, 79 irreducible k-points) to 5 s (12 bands, 190 irreducible k-points) on 4 vCPUs (AMD EPYC), summing to 13 s.", "Together these used 66 vCPU-minutes."]}}